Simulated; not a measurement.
{"formula": "CaLaAuGa", "space_group": "F-43m", "property": "orbital make-up of the electronic states", "method": {"name": "r²SCAN, with Löwdin's projections of the states", "program": "our DFT code", "known_error": "In our tests on 61 crystals, our DFT code and VASP agreed within 0.05 eV on a centre and 1 point on a share nine times in ten, but another choice of orbitals often changes a share by 10 to 60% of itself, and typically moves a centre by 0.1 eV, or by 0.3 for an early metal's d and 0.7 for a metal's p."}, "notes": ["Our DFT code projects the states on free atoms' orbitals, made orthogonal by Löwdin's method, and our own script averages over energy, so counts and shares are approximate.", "A shell's centre is the mean energy of the middle 80% of its filled states, over all its element's atoms, and its marks are the means around their 10% and 90% points. Its count includes its share of the bonds, so a formally empty shell has one too.", "Energies are from the Fermi level, and states are counted down to −12 eV, or −17 for La 5d, Ga 4s and Ga 4p. A shell may have gaps between its marks, so its centre is a mean and needn't be a level. Weight in a distant band can pull a mark far out, and the centre too.", "Densities of states are of both spins, and are converged to about 5%, except beside narrow peaks and in dips. Those at the Fermi level are averaged over about 0.1 eV, so beside a steep edge they take in its tail.", "The rest of the states lies in shells that aren't named, such as most elements' outer s, or in no orbital, as between the atoms. Most metals' empty p shells aren't projected on, so their neighbours' counts and shares take in part of that weight.", "The empty d shell of Ca is projected on for the shares, and not for the counts.", "The d shells of Ca and La are wide enough to take in part of the neighbours' states, so their weight in the filled states and at the Fermi level can be too high.", "The f shell of La is empty in the free atom, so its count is mixed in from other states, and its weight in the filled states and at the Fermi level depends much on the projection.", "These states are calculated without spin–orbit coupling, which would split Au 5d."], "structure": {"cell": {"a": 7.422}, "sites": [["Ca", "4a", 0, 0, 0], ["La", "4b", 0.5, 0.5, 0.5], ["Au", "4c", 0.25, 0.25, 0.25], ["Ga", "4d", 0.75, 0.75, 0.75]], "relaxed_in": "r²SCAN", "starting_structure": "a calculated one from the Alexandria database"}, "values": {"filled_shells": {"La 5d": {"electrons_per_atom": 2.4, "centre_eV": -2.16, "lower_mark_eV": -5.4, "upper_mark_eV": -0.3}, "La 4f": {"electrons_per_atom": 0.2, "centre_eV": -1.6, "lower_mark_eV": -4.6, "upper_mark_eV": -0.1}, "Au 5d": {"electrons_per_atom": 9.7, "centre_eV": -4.54, "lower_mark_eV": -4.7, "upper_mark_eV": -4.2}, "Ga 4s": {"electrons_per_atom": 1.4, "centre_eV": -5.79, "lower_mark_eV": -6.6, "upper_mark_eV": -3.5}, "Ga 4p": {"electrons_per_atom": 2.5, "centre_eV": -1.21, "lower_mark_eV": -4.0, "upper_mark_eV": -0.2}}, "states_at_the_fermi_level_per_eV_per_atom": 0.69, "mean_states_per_eV_per_atom_in_ranges_from_the_fermi_level": {"−1.5 to 0 eV": 0.7, "−0.3 to 0 eV": 0.61, "0 to 0.3 eV": 0.54, "0 to 1.5 eV": 0.61}, "shares_at_the_fermi_level_percent": {"Ga 4p": 40, "La 5d": 26, "Ca 3d": 12, "Au 5d": 5, "La 4f": 4, "Ga 4s": 1, "the rest": 10}, "states_at_the_fermi_level_per_eV_per_atom_of_its_element": {"Ca 3d": 0.34, "La 5d": 0.72, "La 4f": 0.12, "Au 5d": 0.14, "Ga 4s": 0.03, "Ga 4p": 1.1}}, "ground_state": {"method": "r²SCAN", "program": "our DFT code", "energy_above_hull_meV_per_atom": 67, "magnetic_order": "none"}, "notes_on_the_results": {"notes": ["Within 1.5 eV of the Fermi level the density of states, per eV and atom and averaged over about 0.1 eV, is highest (1.11) at +1.25 eV. It stays above half of that from +0.78 to +1.43 eV. Within 1.5 eV of the Fermi level it is lowest (0.26) at +0.45 eV."]}, "run_times": {"this_property": ["Our DFT code, r²SCAN single point with density of states, 2 runs (4 atoms, 8×8×8 k-mesh, 15×15×15 k-mesh for the density of states): 25 to 38 s each on 4 vCPUs (Intel Xeon).", "Of these, the runs added for the analysis of the shells (methods run: r²SCAN) used 1.7 vCPU-minutes.", "Of these, the runs added for the analysis of the Fermi level (methods run: r²SCAN) used 2.5 vCPU-minutes.", "A calculation may also rest on runs that weren't added for it."]}}